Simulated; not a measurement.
{"property": "binding energies and charge levels of a defect pair", "host": "monoclinic ZrO₂", "formula": "ZrO2", "space_group": "P2_1/c", "defect": "Ga on a site of Zr next to Ti on a site of Zr", "symbol": "Ga_Zr–Ti_Zr", "method": "The defects' values and the gaps are calculated by DFT, and not measured. The main ones are the hybrid HSE06's, with PBE0's and r²SCAN's beside them where those were obtained. The program is the DFT code, a plane-wave PAW code, at 420 eV, with one mean-value k-point in each supercell. In every functional the cell is held at r²SCAN's lattice, and the host's sites and the distances between them are r²SCAN's. At each charge r²SCAN relaxed many starts in the small cell (sites, bonds made or broken, spins and random moves), and the best of those in the main cell. HSE06 then relaxed the best few at the charges that might be stable, with further starts where a carrier might settle on one atom. PBE0, whose gap is wider, relaxed HSE06's lowest states again. Charged cells have Kumagai and Oba's correction (Phys. Rev. B 89, 195205), by our own code, with the static permittivity. Band edges are the perfect crystal's in the same functional, a hybrid's from a coarse mesh plus r²SCAN's change to a fine one, and they aren't shifted to the measured gap. A hybrid's band edges have the atoms where its own relaxed perfect supercell has them. As a check of the size, r²SCAN's lowest structures were relaxed again in the large cell. There is no spin–orbit coupling, dispersion term or vibrational energy. Each run's spin is collinear and fixed. Open shells with no net spin were tried only on dangling bonds in a covalent crystal, or where some moments had turned over by themselves. Holes on separate anions were mostly tried only with parallel spins, so their net spin is undecided.", "known_error": "Against 60 measured levels of pairs, most of them in Si and none a deep one in an oxide, this method's HSE06 missed by 0.09 eV on average and by at most 0.42, so close levels or spins may be in the wrong order, and 14 of the 60 came out metastable or at or beyond a band's edge. Against 18 measured binding energies HSE06 missed by 0.21 eV on average and by at most 0.74, nearly always binding too strongly. Other functionals' values weren't checked against measurements. Levels in wide-gap oxides and nitrides are probably less sure, since they move with the share of exact exchange. The large cell moved about 95% of r²SCAN's levels and bindings by 0.09 eV or less, though it tends to move a layered host's further. Searching 61 defects again, with three times the random moves, found a lower state in HSE06 for 5 of them, by 0.2 to 0.5 eV, and at 7 of 183 stable charges.", "definitions": "The two parts are nearest neighbours of their kinds of site, and an interstitial lies beside its partner or on an atom beside it. A binding energy is the separate parts' energy less the pair's, so it's positive where they attract. At a fixed charge the parts share it in the cheapest way that their counted states allow, which may leave a hole (h⁺) or an electron (e⁻) to the crystal. At a given Fermi level each has its own stable charge, and electrons come and go at that level. A neutral defect is the lowest of its neutral state and its charged ones with their carriers given to the crystal, at the band's edge or self-trapped. Each charge has the lowest sites, shape and spin that were found for it, so a level may join states on unlike sites. Levels are thermodynamic. Stable charges, structures and unlabelled values are HSE06's. A level at or just beyond an edge is of a localised state, and may lie inside the real gap, above all where HSE06's is too narrow. Another functional's values are for the same charges, from its own valence band, and may lie outside its own gap. They're left out where no such state was obtained in it, or its lowest isn't counted. A state isn't counted if a carrier has over 30% of its weight spread on the far half of the atoms, so shallow, hydrogen-like levels are missing, and such a donor or acceptor shows as charged across the gap. Nor is one in which the host breaks down at an extreme charge, by joining its anions with more holes than the parts bring or by further atoms leaving their sites, though most that have a milder charge's shape do count, as do most pairs with v_O at +2. Such states weren't searched in full. A state's energy is its cell's less the perfect cell's, with its electrons exchanged at the valence band's top and no reservoir for its atoms. Its nearest atoms are in Å from its middle. An atom's moment is the spin in its share of the cell, which can be a neighbour's dangling bond's. A small v is a vacancy.", "notes_with_values_in_HSE06_unless_they_name_another_method": ["Some of these results are doubtful; see the notes after them."], "band_gap_eV": {"HSE06": 5.29, "PBE0": 6.04, "r2SCAN": 4.16}, "binding_energies": {"at_fixed_charge": [{"reaction": "Ga_Zr(+1) + Ti_Zr(+1) → Ga_Zr–Ti_Zr(+2)", "binding_eV": {"HSE06": 0.22, "PBE0": 0.22}}, {"reaction": "Ga_Zr(+1) + Ti_Zr(0) → Ga_Zr–Ti_Zr(+1)", "binding_eV": {"HSE06": 0.32, "PBE0": 0.33}}, {"reaction": "Ga_Zr(0) + Ti_Zr(0) → Ga_Zr–Ti_Zr(0)", "binding_eV": {"HSE06": 0.18, "PBE0": 0.18, "r2SCAN": 0.2, "r2SCAN_in_the_large_cell": 0.2}}, {"reaction": "Ga_Zr(-1) + Ti_Zr(0) → Ga_Zr–Ti_Zr(-1)", "binding_eV": {"HSE06": 0.14, "PBE0": 0.14, "r2SCAN": 0.12, "r2SCAN_in_the_large_cell": 0.11}}, {"reaction": "Ga_Zr(-1) + Ti_Zr(-1) → Ga_Zr–Ti_Zr(-2)", "binding_eV": {"HSE06": -0.1, "PBE0": -0.1, "r2SCAN": -0.1, "r2SCAN_in_the_large_cell": -0.11}}, {"reaction": "Ga_Zr(-1) + Ti_Zr(-2) → Ga_Zr–Ti_Zr(-3)", "binding_eV": {"HSE06": -0.17, "PBE0": -0.16, "r2SCAN": -0.2, "r2SCAN_in_the_large_cell": -0.22}}], "by_fermi_level_in_HSE06": [{"fermi_level": "the host's own trapped hole's", "reaction": "Ga_Zr(+2) + Ti_Zr(+2) + 2 e⁻ → Ga_Zr–Ti_Zr(+2)", "doubt": "Undecided, since in HSE06 it would move by -1.3 eV with the rearranged states that aren't counted.", "binding_eV": {"HSE06": 0.09}}, {"fermi_level": "mid-gap", "reaction": "Ga_Zr(-1) + Ti_Zr(0) → Ga_Zr–Ti_Zr(-1)", "binding_eV": {"HSE06": 0.14}}, {"fermi_level": "the conduction band's bottom", "reaction": "Ga_Zr(-3) + Ti_Zr(-2) → Ga_Zr–Ti_Zr(-3) + 2 e⁻", "binding_eV": {"HSE06": -0.24}}], "between_neutral_defects_in_HSE06": {"binding_eV": {"HSE06": 0.18}, "with_their_carriers_in_the_crystal": []}, "further_apart_in_r2SCAN": {"charge": -1, "about": "Some pairings beyond nearest neighbours, on the nearest pair's kinds of site, each relaxed once at its spin, with no search. A negative energy means that it's bound more strongly.", "pairings": [{"sites_apart_Å": 4.56, "energy_above_the_nearest_pair_eV": {"r2SCAN": 0.1}}]}}, "stable_charges_in_HSE06": [2, 1, 0, -1, -2, -3], "charge_transition_levels": [{"transition": "(+2/+1)", "above_valence_band_eV": {"HSE06": 0.33, "PBE0": 0.7}, "below_conduction_band_in_HSE06_eV": 4.96}, {"transition": "(+1/0)", "above_valence_band_eV": {"HSE06": 0.65, "PBE0": 1.04, "r2SCAN": -0.09, "r2SCAN_in_the_large_cell": -0.06}, "below_conduction_band_in_HSE06_eV": 4.63}, {"transition": "(0/-1)", "above_valence_band_eV": {"HSE06": 0.87, "PBE0": 1.25, "r2SCAN": 0.22, "r2SCAN_in_the_large_cell": 0.23}, "below_conduction_band_in_HSE06_eV": 4.42}, {"transition": "(-1/-2)", "above_valence_band_eV": {"HSE06": 3.98, "PBE0": 4.36, "r2SCAN": 3.57, "r2SCAN_in_the_large_cell": 3.57}, "below_conduction_band_in_HSE06_eV": 1.31}, {"transition": "(-2/-3)", "above_valence_band_eV": {"HSE06": 5.2, "PBE0": 5.6, "r2SCAN": 4.35, "r2SCAN_in_the_large_cell": 4.36}, "below_conduction_band_in_HSE06_eV": 0.09}], "parts_alone": {"Ga_Zr": {"stable_charges_in_HSE06": [2, 1, 0, -1, -3], "charge_transition_levels": [{"transition": "(+2/+1)", "above_valence_band_eV": {"HSE06": 0.29, "PBE0": 0.67}, "below_conduction_band_in_HSE06_eV": 5.0}, {"transition": "(+1/0)", "above_valence_band_eV": {"HSE06": 0.51, "PBE0": 0.9}, "below_conduction_band_in_HSE06_eV": 4.77}, {"transition": "(0/-1)", "above_valence_band_eV": {"HSE06": 0.82, "PBE0": 1.2, "r2SCAN": 0.15, "r2SCAN_in_the_large_cell": 0.14}, "below_conduction_band_in_HSE06_eV": 4.47}, {"transition": "(-1/-3)", "above_valence_band_eV": {"HSE06": 5.25, "PBE0": 5.64, "r2SCAN": 4.52, "r2SCAN_in_the_large_cell": 4.52}, "below_conduction_band_in_HSE06_eV": 0.04}], "levels_of_metastable_charges_between": [{"transition": "(-1/-2)", "above_valence_band_eV": {"HSE06": 5.28, "PBE0": 5.68, "r2SCAN": 4.52}, "below_conduction_band_in_HSE06_eV": 0.01}, {"transition": "(-2/-3)", "above_valence_band_eV": {"HSE06": 5.22, "PBE0": 5.6, "r2SCAN": 4.51}, "below_conduction_band_in_HSE06_eV": 0.07}]}, "Ti_Zr": {"stable_charges_in_HSE06": [2, 1, 0, -1, -2], "charge_transition_levels": [{"transition": "(+2/+1)", "above_valence_band_eV": {"HSE06": 0.26, "PBE0": 0.64}, "below_conduction_band_in_HSE06_eV": 5.03}, {"transition": "(+1/0)", "above_valence_band_eV": {"HSE06": 0.42, "PBE0": 0.81, "r2SCAN": -0.24}, "below_conduction_band_in_HSE06_eV": 4.86}, {"transition": "(0/-1)", "above_valence_band_eV": {"HSE06": 3.74, "PBE0": 4.12, "r2SCAN": 3.35, "r2SCAN_in_the_large_cell": 3.35}, "below_conduction_band_in_HSE06_eV": 1.55}, {"transition": "(-1/-2)", "above_valence_band_eV": {"HSE06": 5.14, "PBE0": 5.54, "r2SCAN": 4.25, "r2SCAN_in_the_large_cell": 4.25}, "below_conduction_band_in_HSE06_eV": 0.15}]}}, "states": [{"method": "HSE06", "charge": 2, "stable_for_fermi_levels_eV": [0.0, 0.33], "net_spin_μB": 3, "structure": "One Ga lies 0.39 Å from a 7-fold site of Zr, with 6 O at 1.93 to 2.22 Å. One Ti lies 0.32 Å from a 7-fold site of Zr, with 6 O at 1.84 to 2.27 Å. Those two atoms are 3.93 Å apart. Its largest moments, in μB, are 1.12 on O, 0.84 on O, 0.63 on O, 0.17 on O and 0.12 on O.", "energy_eV": {"HSE06": 2098.547}, "of_which_Kumagai_Oba_correction_eV": -0.053, "nearest_atoms": ["Ga 0.13 1.23 -1.53", "Ti -0.13 -1.23 1.53", "O 1.12 -0.33 0.53", "O -1.48 0.03 1.95", "O 0.33 -2.67 2.72", "O -1.63 2.00 -1.68", "O 1.16 2.50 -2.59", "O 0.79 2.27 -0.01", "O -1.13 -0.27 -1.11", "O 0.77 -0.22 3.02", "O -1.82 -2.16 0.90", "O 1.51 -0.13 -2.22", "O -0.79 0.19 -3.26", "O 0.69 -2.82 0.13"], "next_state_found": {"method": "HSE06", "higher_by_eV": {"HSE06": 0.01}, "net_spin_μB": 1, "structure": "One Ga lies 0.40 Å from a 7-fold site of Zr, with 6 O at 1.93 to 2.22 Å. One Ti lies 0.32 Å from a 7-fold site of Zr, with 6 O at 1.84 to 2.27 Å. Those two atoms are 3.93 Å apart. Its largest moments, in μB, are 1.12 on O, -0.81 on O, 0.63 on O, 0.16 on O and -0.12 on O. With opposed moments it may be a broken-symmetry stand-in, in which case the true spin state and the gaps to other spins may differ."}}, {"method": "HSE06", "charge": 1, "stable_for_fermi_levels_eV": [0.33, 0.65], "net_spin_μB": 2, "structure": "One Ga lies on a 7-fold site of Zr, with 5 O at 1.90 to 2.09 Å. One Ti lies on a 7-fold site of Zr, with 7 O at 1.87 to 2.34 Å. Those two atoms are 3.77 Å apart. Its largest moments, in μB, are 0.94 on O and 0.84 on O.", "energy_eV": {"HSE06": 2098.875}, "of_which_Kumagai_Oba_correction_eV": -0.093, "nearest_atoms": ["Ga 1.34 -0.30 1.29", "Ti -1.34 0.30 -1.29", "O -0.14 1.63 -1.80", "O 0.05 -1.61 1.78", "O 1.92 1.17 2.39", "O 2.51 -1.25 0.08", "O 0.15 -0.98 -1.15", "O -2.64 1.32 -0.20", "O -1.91 -1.17 -2.53", "O -0.26 0.70 0.55", "O -2.39 1.27 -2.79", "O 2.41 -1.33 2.75", "O -2.37 -1.31 0.06", "O 2.40 1.44 -0.24"], "next_state_found": {"method": "HSE06", "higher_by_eV": {"HSE06": 0.06}, "net_spin_μB": 2, "structure": "One Ga lies 0.31 Å from a 7-fold site of Zr, with 5 O at 1.88 to 2.13 Å. One Ti lies on a 7-fold site of Zr, with 7 O at 1.85 to 2.49 Å. Those two atoms are 3.38 Å apart. Its largest moments, in μB, are 0.90 on O and 0.82 on O."}}, {"method": "HSE06", "charge": 0, "stable_for_fermi_levels_eV": [0.65, 0.87], "net_spin_μB": 1, "structure": "One Ga lies on a 7-fold site of Zr, with 5 O at 1.90 to 2.43 Å. One Ti lies on a 7-fold site of Zr, with 7 O at 1.85 to 2.48 Å. Those two atoms are 3.43 Å apart. Its largest moments, in μB, are 0.82 on O.", "energy_eV": {"HSE06": 2099.527}, "of_which_Kumagai_Oba_correction_eV": 0, "nearest_atoms": ["Ga 1.19 -0.27 1.20", "Ti -1.19 0.27 -1.20", "O -0.03 1.55 -1.88", "O 0.14 -1.74 1.82", "O -0.34 0.70 0.57", "O 1.96 1.04 2.39", "O 0.21 -1.09 -1.07", "O -2.64 1.20 -0.23", "O 2.50 -1.30 0.12", "O -1.82 -1.26 -2.47", "O -2.31 1.20 -2.79", "O 2.52 -1.48 2.84", "O -2.34 -1.47 0.12", "O 2.48 1.36 -0.23"], "next_state_found": {"method": "HSE06", "higher_by_eV": {"HSE06": 0.09}, "net_spin_μB": 1, "structure": "One Ga lies 0.42 Å from a 7-fold site of Zr, with 6 O at 1.91 to 2.23 Å. One Ti lies on a 7-fold site of Zr, with 7 O at 1.84 to 2.41 Å. Those two atoms are 3.71 Å apart. Its largest moments, in μB, are 0.90 on O."}}, {"method": "HSE06", "charge": -1, "stable_for_fermi_levels_eV": [0.87, 3.98], "net_spin_μB": 0, "structure": "One Ga lies on a 7-fold site of Zr, with 5 O at 1.93 to 2.06 Å. One Ti lies on a 7-fold site of Zr, with 7 O at 1.85 to 2.52 Å. Those two atoms are 4.07 Å apart.", "energy_eV": {"HSE06": 2100.392}, "of_which_Kumagai_Oba_correction_eV": 0.243, "nearest_atoms": ["Ga -0.24 -1.54 1.31", "Ti 0.24 1.54 -1.31", "O -0.78 2.89 -0.55", "O -1.28 0.41 -1.58", "O -1.79 -0.43 1.04", "O -1.20 -3.00 2.13", "O 1.06 0.28 -0.05", "O 0.60 -0.26 2.62", "O -0.41 2.16 -3.13", "O -0.88 -2.21 -0.52", "O 1.37 -2.53 0.50", "O 1.82 2.56 -2.17", "O 1.47 -0.10 -2.55", "O 1.56 2.69 0.50", "O 1.20 -2.79 3.21"]}, {"method": "HSE06", "charge": -2, "stable_for_fermi_levels_eV": [3.98, 5.2], "net_spin_μB": 1, "structure": "One Ga lies on a 7-fold site of Zr, with 6 O at 1.93 to 2.34 Å. One Ti lies on a 7-fold site of Zr, with 7 O at 2.01 to 2.55 Å. Those two atoms are 4.07 Å apart. Its largest moments, in μB, are 0.90 on Ti.", "energy_eV": {"HSE06": 2104.373}, "of_which_Kumagai_Oba_correction_eV": 0.629, "nearest_atoms": ["Ga 0.18 -1.52 -1.35", "Ti -0.18 1.52 1.35", "O -1.40 -0.43 -1.58", "O -0.80 -3.00 -0.51", "O 1.01 -0.31 0.02", "O -1.30 2.98 2.14", "O -1.84 0.37 1.08", "O -0.48 -2.22 -3.15", "O -0.87 2.16 -0.47", "O 1.79 -2.60 -2.14", "O 1.44 2.57 0.39", "O 0.54 0.02 2.76", "O 1.43 0.07 -2.53", "O 1.04 2.58 3.05", "O 1.59 -2.81 0.60"], "next_state_found": {"method": "HSE06", "higher_by_eV": {"HSE06": 0.05}, "net_spin_μB": 1, "structure": "One Ga lies on a 7-fold site of Zr, with 6 O at 1.92 to 2.15 Å. One Ti lies on a 7-fold site of Zr, with 7 O at 2.02 to 2.38 Å. Those two atoms are 3.90 Å apart. Its largest moments, in μB, are 0.90 on Ti."}}, {"method": "HSE06", "charge": -3, "stable_for_fermi_levels_eV": [5.2, 5.29], "net_spin_μB": 2, "structure": "One Ga lies on a 7-fold site of Zr, with 6 O at 1.93 to 2.36 Å. One Ti lies on a 7-fold site of Zr, with 7 O at 2.12 to 2.49 Å. Those two atoms are 4.01 Å apart. Its largest moments, in μB, are 1.59 on Ti.", "energy_eV": {"HSE06": 2109.573}, "of_which_Kumagai_Oba_correction_eV": 1.155, "nearest_atoms": ["Ga 0.13 -1.49 -1.34", "Ti -0.13 1.49 1.34", "O -1.44 -0.40 -1.58", "O -0.85 -2.97 -0.51", "O 0.98 -0.31 0.03", "O -0.53 -2.19 -3.15", "O 1.74 -2.57 -2.13", "O -1.92 0.39 1.06", "O -1.37 3.08 2.15", "O -0.95 2.24 -0.53", "O 0.53 -0.03 2.84", "O 1.50 2.64 0.32", "O 1.39 0.10 -2.53", "O 1.05 2.62 3.07", "O 1.55 -2.79 0.61"], "next_state_found": {"method": "HSE06", "higher_by_eV": {"HSE06": 0.13}, "net_spin_μB": 2, "structure": "One Ga lies on a 7-fold site of Zr, with 6 O at 1.89 to 2.28 Å. One Ti lies on a 7-fold site of Zr, with 7 O at 2.12 to 2.33 Å. Those two atoms are 3.10 Å apart. Its largest moments, in μB, are 1.55 on Ti."}}, {"method": "HSE06", "charge": -4, "stable_for_fermi_levels_eV": null, "net_spin_μB": 1, "structure": "One Ga lies on a 7-fold site of Zr, with 7 O at 2.15 to 2.71 Å. One Ti lies on a 7-fold site of Zr, with 6 O at 1.87 to 2.24 Å. Those two atoms are 3.67 Å apart. Its largest moments, in μB, are 0.90 on Ti.", "energy_eV": {"HSE06": 2115.041}, "of_which_Kumagai_Oba_correction_eV": 1.799}, {"method": "HSE06", "charge": -5, "stable_for_fermi_levels_eV": null, "net_spin_μB": 2, "structure": "One Ga lies on a 7-fold site of Zr, with 4 O at 2.03 to 2.63 Å. One Ti lies on a 7-fold site of Zr, with 7 O at 2.07 to 2.33 Å. Those two atoms are 3.11 Å apart. Its largest moments, in μB, are 1.53 on Ti.", "energy_eV": {"HSE06": 2120.851}, "of_which_Kumagai_Oba_correction_eV": 2.691}], "search": {"charges_tried": [-5, -4, -3, -2, -1, 0, 1, 2], "r2SCAN_relaxations_in_the_small_cell": 480, "r2SCAN_relaxations_in_the_main_cell": 65, "HSE06_relaxations": 44}, "host_crystal": {"lattice": "relaxed in r²SCAN", "primitive_cell_Å": ["5.1540 0.0000 -0.0098", "0.0000 5.2256 0.0000", "-0.8618 0.0000 5.2606"], "atoms_Å": ["Zr 0.9036 0.2201 1.5249", "Zr 3.3885 5.0055 3.7259", "Zr 3.8195 2.8328 1.0956", "Zr 0.4727 2.3927 4.1552", "O -0.1904 3.8812 2.7459", "O 4.4826 1.3444 2.5049", "O 4.0516 1.2684 5.1352", "O 0.2405 3.9572 0.1156", "O 1.6574 0.8734 3.4432", "O 2.6348 4.3522 1.8076", "O 2.2039 3.4861 4.4379", "O 2.0883 1.7394 0.8129"], "static_permittivity_in_r2SCAN_xx_yy_zz": [22.5, 21.0, 16.8], "supercells": {"small": {"atoms": 72, "nearest_image_Å": 9.6}, "main": {"atoms": 144, "nearest_image_Å": 12.5, "matrix": [[-1, -2, -1], [1, -2, 1], [-2, 1, 1]], "k_point": [0.23, -0.23, 0.208]}, "large": {"atoms": 288, "nearest_image_Å": 16}}}, "notes_on_the_results": {"notes_with_values_in_HSE06_unless_they_name_another_method": ["The perfect crystal may itself gain by joining two O atoms where the Fermi level is near the valence band, so values there may be those of a metastable host.", "Ga_Zr–Ti_Zr(+2) has another spin within 0.1 eV, so its spin is undecided.", "Ga_Zr–Ti_Zr(+1) has a state in which atoms of the host have joined or left their sites to take the further holes, which isn't counted. It would lie under the less positive charges for a Fermi level below 1.34 eV. The state that is given lies 1.17 eV above it.", "Ga_Zr–Ti_Zr(+2) has a state in which atoms of the host have joined or left their sites to take the further holes, which isn't counted. It would lie under the less positive charges for a Fermi level below 1.04 eV. The state that is given lies 1.28 eV above it.", "Ga_Zr(-3) has more electrons than such parts usually hold, near the conduction band, so some may be the host's own.", "Ga_Zr(+1) has a state in which atoms of the host have joined or left their sites to take the further holes, which isn't counted. It would lie under the less positive charges for a Fermi level below 1.12 eV. The state that is given lies 0.91 eV above it.", "Ga_Zr(+2) has a state in which atoms of the host have joined or left their sites to take the further holes, which isn't counted. It would lie under the less positive charges for a Fermi level below 1.03 eV. The state that is given lies 1.46 eV above it.", "Ti_Zr(+2) has a state in which atoms of the host have joined or left their sites to take the further holes, which isn't counted. It would lie under the less positive charges for a Fermi level below 0.86 eV. The state that is given lies 1.04 eV above it.", "Ti_Zr(+3) has a state in which atoms of the host have joined or left their sites to take the further holes, which isn't counted. It would lie under the less positive charges for a Fermi level below 0.66 eV.", "The search of Ga_Zr–Ti_Zr went no further than +2, though its parts alone reach +4 in all, so near the valence band a level may be missing and the binding too weak.", "In HSE06 the host traps a hole by itself, 0.21 eV from the band's edge, so a further one that a defect holds no more than 0.05 eV deeper isn't counted."]}, "run_times": ["search of many r²SCAN relaxations, four at a time, in the small cell, 10 runs (72 atoms): 785 to 1,853 s each on 16 vCPUs (AMD EPYC).", "r²SCAN relaxation, in the main cell, 67 runs: 39 to 418 s each on 8 vCPUs (AMD EPYC, Intel Xeon).", "HSE06 band edges, in the primitive cell (12 atoms): 15 s on 32 vCPUs (AMD EPYC).", "r²SCAN band edges, in the primitive cell, 2 runs (12 atoms): 4 to 33 s each on 32 vCPUs (AMD EPYC).", "HSE06 relaxation, in the main cell, 45 runs: 7 to 28 s each on one H100.", "r²SCAN relaxation, in the large cell, 7 runs: 4 to 22 s each on one H100.", "PBE0 relaxation, in the main cell, 7 runs: 6 to 15 s each on one H100.", "PBE0 band edges, in the primitive cell (12 atoms): 13 s on 32 vCPUs (AMD EPYC).", "HSE06 band edges, in the primitive cell (12 atoms): 33 s on 16 vCPUs (Intel Xeon).", "PBE0 band edges, in the primitive cell (12 atoms): 25 s on 16 vCPUs (Intel Xeon)."]}